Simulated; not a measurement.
{"property": "formation energy and charge levels of a defect in a 2D semiconductor or insulator", "host": "monolayer PtSe₂ (1T)", "formula": "PtSe2", "defect": "an adatom of Se", "symbol": "Se_ad", "series": ["Adatoms on monolayer PtSe₂, with what is put in changing", "Monolayers with Se as an adatom, with the host changing"], "method": "Plane-wave PAW DFT in our DFT code, on a free-standing monolayer that repeats only in its plane, with no symmetry and no vibrations. r²SCAN+rVV10 made 96 rough relaxations in a cell of 36 sites at one k-point, from different sites, remade bonds, random moves and net spins, and from the lowest neutral shapes among 120 relaxations in the learned potential PET-MAD and in another. r²SCAN+rVV10 relaxed the lowest few at each charge in the main cell of 75 sites at Γ, and HSE06, which has no dispersion here, relaxed the lowest few of those, and each charge's shape at the next. r²SCAN+rVV10 also tried HSE06's lowest. rev-vdW-DF2 relaxed only r²SCAN+rVV10's lowest, or failing that HSE06's. Each of these three functionals has its own lattice, which is held. Forces were brought under 0.025 eV/Å. The charges from −2 to +2 were tried. The screened hybrid is a single point on HSE06's structure. It is r²SCAN with a share of exact exchange that follows the sheet's calculated screening, from 6% at short range to 100% at long range. Spin–orbit coupling is only in the values that name it, which are single points with any moment along the normal. Each listed charge's lowest state in the main cell was tested by our DFT code's search for lower electronic states. A charged cell is corrected to a lone defect by our own form of the dielectric-slab correction (after Komsa and others, Phys. Rev. X 4, 031044), with r²SCAN+rVV10's static polarisabilities and the far atoms' potentials.", "lab_check_and_known_error": "This kind missed its lab check for levels, sites and ionisation energies, and passed it for the type of doping. The levels were measured by tunnelling in Mo and W dichalcogenides on substrates, while these sheets are free, and are themselves uncertain by 0.1 to 0.35 eV. With spin–orbit shifts added, HSE06's one-electron levels missed 21 measured depths by 0.30 eV on average (14% of the gap, against a mark of 10%), mostly by being shallower, and ordered 87% of clearly different pairs rightly. Its charge transition levels missed 12 by 0.29 eV (15%), the screened hybrid's by 0.27 (14%), and both ordered only 55% rightly. HSE06 had the measured type of doping in 24 of 26 cases, and the site, shape or spin in 10 of 14, some of them measured on thicker crystals, and two hosts' ionisation energies missed by 3% on average. Before doubtful measurements were set aside those were 25 of 29, 10 of 15 and, for three hosts, 6%. No formation energy was checked against a measurement. In r²SCAN+rVV10, and mostly in Mo and W dichalcogenides, a cell about twice as large moved formation energies and levels by 0.02 eV on average (under 1% of the mean energy or gap), though a shallow carrier's can move by 0.2. In that functional VASP repeated 49 formation energies to 0.02 eV on average (0.7% of their mean size), and 99 levels to under 0.01 eV (0.3% of the gap). In 59 cases from across this kind, a search with three times the starts found an HSE06 state that was over 0.1 eV lower (4% of a typical gap) at 10 of 195 charges, by up to 0.85 eV, though at none in a Mo or W dichalcogenide.", "definitions": "A defect counts as named while its guests stay near their sites and no other atom leaves its own by most of a bond. Other defects of the same atoms, such as swaps, weren't searched in full. Charge transition levels are thermodynamic, between the lowest shapes and spins found at each charge, and include the weakly screened energy of charging a sheet in vacuum. Of the band gaps, only the screened hybrid's and G₀W₀'s have that energy too, so a level just beyond another method's edge (a negative depth) can be inside a free sheet's gap. The screened hybrid's depths can be a few tenths of an eV too large, as its gap is mostly wider than G₀W₀'s and lacks spin–orbit coupling. A substrate or a dielectric would narrow the gap, and make donors and acceptors shallower. A carrier spreads over the cell if its mean weight on the outer half of the atoms is over 60% of that on all. A charge that is only such a carrier isn't counted, and a method that doesn't hold a charge has no value for its levels. A defect that is positive at mid-gap acts as a donor, and one that is negative as an acceptor, while a neutral one may still be a deep trap. There two charges are given where a level lies within 0.1 eV, and a neutral defect's spread carrier counts as given up. The screening length is 2π times the in-plane polarisability. One-electron levels are Kohn–Sham eigenvalues above that method's valence band, aligned by the far atoms with no charge correction. They're among the ten bands on either side of the last filled one, less those that spread over the cell. Without spin or spin–orbit coupling each holds two electrons. HSE06's solid reservoirs have r²SCAN+rVV10's cells, which are scaled to its own minimum unless they hold layers, chains or molecules. In a limit that is rich in one of the host's elements, the monolayer sets the other's, and no further compound is considered. A method in which the monolayer is unstable against its elements has no such limits. Heights count from the bent sheet, and nearest atoms are in Å from the defect's middle, with z along the normal. Moments are Hirshfeld's. A small v is a vacancy.", "notes": ["HSE06 suits metals poorly, so its formation energies that rest on metallic Pt are less sure, though the levels don't rest on that. In HSE06, r²SCAN+rVV10 and rev-vdW-DF2 that metal has a cohesion of about 4.9, 6.1 and 5.9 eV an atom.", "Se_ad(+1) is counted, in r²SCAN+rVV10 and the runs that start from it, with another shape. There: One Se lies 2.20 Å beyond the sheet's outer plane of atoms, in line with a site of Se along the normal, with 1 Se at 2.23 Å.", "At the charge +2, HSE06 didn't hold a further hole at the defect.", "In HSE06 the level to the charge -2 lies well inside the conduction band, and isn't listed.", "In the screened hybrid the charge +1 is stable over less than 0.15 eV, which is within the method's error.", "In the screened hybrid the charge -1 is stable over less than 0.15 eV, which is within the method's error."], "host_values": {"lattice_constants_Å": {"HSE06": [3.692], "r²SCAN+rVV10": [3.684], "rev-vdW-DF2": [3.719]}, "bonds_in_HSE06_Å": {"Pt–Se": [2.5]}, "band_gap_eV": {"HSE06": 1.98, "screened hybrid": 2.47, "r²SCAN+rVV10": 1.57, "rev-vdW-DF2": 1.3, "r²SCAN+rVV10 with spin–orbit coupling": 1.4, "G₀W₀ from r²SCAN, on HSE06's structure": 2.35}, "valence_band_from_the_vacuum_eV": {"HSE06": -6.13, "screened hybrid": -6.44, "r²SCAN+rVV10": -5.95, "rev-vdW-DF2": -5.86, "r²SCAN+rVV10 with spin–orbit coupling": -5.75}, "static_screening_length_in_r²SCAN+rVV10_Å": 45.9, "formation_energy_eV_per_formula_unit": {"HSE06": -1.55, "r²SCAN+rVV10": -1.06, "rev-vdW-DF2": -0.88}}, "formation_energy_when_neutral_eV": {"caution": "Some of these results are doubtful; see the notes after them.", "from solid Se (P3_121)": {"HSE06": 0.72, "r²SCAN+rVV10": 0.73, "rev-vdW-DF2": 0.64}, "Pt-rich": {"HSE06": 1.5, "r²SCAN+rVV10": 1.26, "rev-vdW-DF2": 1.08}, "Se-rich": {"HSE06": 0.72, "r²SCAN+rVV10": 0.73, "rev-vdW-DF2": 0.64}, "notes_on_the_results": {"caution": ["The defect overlaps its images, so this value depends on the cell's size. In r²SCAN+rVV10 it moves by +0.21 eV from Γ to the zone's boundary."]}}, "energy_released_as_the_free_neutral_atom_joins_the_sheet_eV": {"HSE06": 1.65, "r²SCAN+rVV10": 1.97, "rev-vdW-DF2": 2.18}, "charge_with_the_Fermi_level_at_mid_gap": {"HSE06": "0", "screened hybrid": "0", "r²SCAN+rVV10": "0", "rev-vdW-DF2": "0"}, "charges_stable_within_the_gap": {"HSE06": [0], "screened hybrid": [1, 0, -1]}, "charge_transition_levels": [{"transition": "(+1/0)", "caution": "Some of these results are doubtful; see the notes after them.", "from_the_vacuum_eV": {"HSE06": -6.35, "screened hybrid": -6.31, "r²SCAN+rVV10": -6.42, "rev-vdW-DF2": -6.42, "r²SCAN+rVV10 with spin–orbit coupling": -6.26}, "above_the_valence_band_eV": {"HSE06": -0.21, "screened hybrid": 0.13, "r²SCAN+rVV10": -0.46, "rev-vdW-DF2": -0.55, "r²SCAN+rVV10 with spin–orbit coupling": -0.5}, "below_the_conduction_band_eV": {"HSE06": 2.19, "screened hybrid": 2.34, "r²SCAN+rVV10": 2.04, "rev-vdW-DF2": 1.86, "r²SCAN+rVV10 with spin–orbit coupling": 1.9}, "notes_on_the_results": {"caution": ["The defect overlaps its images, so this value depends on the cell's size. In r²SCAN+rVV10 it moves by +0.16 eV from Γ to the zone's boundary. At the charge +1, r²SCAN+rVV10 has another shape or spin than HSE06, and rev-vdW-DF2 starts from that. At the charge +1 the carrier is lower when spread over the cell in r²SCAN+rVV10, where a higher state that holds it is counted."]}}, {"transition": "(0/-1)", "caution": "Some of these results are doubtful; see the notes after them.", "from_the_vacuum_eV": {"HSE06": -3.96, "screened hybrid": -4.03, "r²SCAN+rVV10": -4.02, "rev-vdW-DF2": -4.08, "r²SCAN+rVV10 with spin–orbit coupling": -4.0}, "above_the_valence_band_eV": {"HSE06": 2.17, "screened hybrid": 2.42, "r²SCAN+rVV10": 1.93, "rev-vdW-DF2": 1.78, "r²SCAN+rVV10 with spin–orbit coupling": 1.75}, "below_the_conduction_band_eV": {"HSE06": -0.2, "screened hybrid": 0.06, "r²SCAN+rVV10": -0.35, "rev-vdW-DF2": -0.48, "r²SCAN+rVV10 with spin–orbit coupling": -0.35}, "notes_on_the_results": {"caution": ["The defect overlaps its images, so this value depends on the cell's size. In r²SCAN+rVV10 it moves by -0.14 eV from Γ to the zone's boundary."]}}], "agreement_of_the_methods": "HSE06, r²SCAN+rVV10 and rev-vdW-DF2 agree on the sign of the formation energy from the elements, and span 0.09 eV, or 12% of the largest. HSE06, screened hybrid, r²SCAN+rVV10 and rev-vdW-DF2 agree on its charge at mid-gap. From the vacuum, the 4 functionals' (+1/0) levels span 0.11 eV, or 6% of HSE06's gap. From the vacuum, the 4 functionals' (0/-1) levels span 0.12 eV, or 6% of HSE06's gap.", "states": [{"charge": 1, "method": "HSE06", "net_spin_μB": 1, "structure": "One Se lies 0.47 Å outwards and 0.89 Å sideways from a site of Se, with 1 Se at 2.29 Å and 2 Pt at 2.50 Å. From it, that site's other neighbours are 1 Pt at 3.62 Å. One Se lies 1.07 Å outwards and 1.32 Å sideways from a site of Se, with 1 Se at 2.29 Å and 1 Pt at 2.44 Å. The sheet bends by 0.2 Å across the cell.", "largest_moments_μB": ["Se 0.25", "Se 0.10", "Se 0.07", "Se 0.06", "Se 0.06"], "Bader_charges_e": ["Se +0.04", "Se +0.04"], "one_electron_levels_in_the_gap_eV": {"HSE06": ["0.27: down, empty, 84% on Se, 16% on Pt"], "r²SCAN+rVV10 with spin–orbit coupling": ["0.05: empty", "1.17: empty", "1.20: empty"]}, "charge_correction_eV": 0.74, "nearest_atoms": ["Se 0.97 -0.52 1.97", "Se -0.97 0.52 2.58", "Pt 2.12 0.94 0.30", "Pt 0.29 -2.25 0.29", "Pt -1.83 1.11 0.37", "Se 0.15 1.94 -0.88", "Se -1.56 -1.04 -0.88", "Se -3.70 -0.07 1.55", "Se -1.79 3.33 1.48", "Se 4.07 -0.11 1.44", "Se 2.19 -3.40 1.43", "Se 2.07 -1.15 -1.09", "Se 2.07 3.14 1.52", "Se -1.62 -3.32 1.52"], "next_states_found": [{"higher_by_eV": {"HSE06": 0.15}, "net_spin_μB": 1, "structure": "One Se lies 2.22 Å beyond the sheet's outer plane of atoms, in line with a site of Se along the normal, with 1 Se at 2.26 Å."}]}, {"charge": 0, "method": "HSE06", "net_spin_μB": 0, "structure": "One Se lies 0.42 Å outwards and 0.92 Å sideways from a site of Se, with 1 Se at 2.27 Å and 2 Pt at 2.48 Å. From it, that site's other neighbours are 1 Pt at 3.58 Å. One Se lies 1.11 Å outwards and 1.24 Å sideways from a site of Se, with 1 Se at 2.27 Å and 1 Pt at 2.45 Å. The sheet bends by 0.2 Å across the cell.", "Bader_charges_e": ["Se +0.04", "Se -0.09"], "one_electron_levels_in_the_gap_eV": {"HSE06": [], "r²SCAN+rVV10 with spin–orbit coupling": []}, "nearest_atoms": ["Se 0.93 -0.54 1.92", "Se -0.93 0.54 2.63", "Pt 0.23 -2.26 0.28", "Pt 2.07 0.93 0.28", "Pt -1.89 1.09 0.44", "Se -1.63 -1.04 -0.85", "Se 0.08 1.93 -0.85", "Se -1.86 3.32 1.52", "Se -3.81 -0.05 1.52", "Se 2.12 -3.42 1.42", "Se 4.02 -0.13 1.42", "Se 2.00 -1.16 -1.10", "Se 2.02 3.11 1.52", "Se -1.69 -3.31 1.52"], "next_states_found": [{"higher_by_eV": {"HSE06": 0.26}, "net_spin_μB": 0, "structure": "One Se lies 2.15 Å beyond the sheet's outer plane of atoms, in line with a site of Se along the normal, with 1 Se at 2.22 Å."}]}, {"charge": -1, "method": "HSE06", "net_spin_μB": 1, "structure": "One Se lies 2.04 Å beyond the sheet's outer plane of atoms, leaning from its nearest atom, with 1 Se at 2.28 Å.", "largest_moments_μB": ["Pt 0.35", "Se 0.32", "Se 0.12"], "Bader_charges_e": ["Se -0.34"], "one_electron_levels_in_the_gap_eV": {"HSE06": ["0.29 (×2): up, filled, 83% on Se, 17% on Pt", "0.77: up, filled, 72% on Se, 28% on Pt", "0.33: down, filled, 87% on Se, 13% on Pt", "0.49: down, filled, 83% on Se, 17% on Pt", "1.85: down, empty, 61% on Se, 39% on Pt"], "r²SCAN+rVV10 with spin–orbit coupling": ["0.09: filled", "0.15: filled", "0.25: filled", "0.35: filled", "0.70: filled", "1.26: empty"]}, "charge_correction_eV": 0.83, "nearest_atoms": ["Se 0.00 0.00 3.42", "Se 1.16 0.67 1.57", "Se -0.50 -2.45 1.38", "Se -2.38 0.80 1.38", "Pt 1.34 -1.36 0.11", "Pt -0.51 1.84 0.11"], "next_states_found": [{"higher_by_eV": {"HSE06": 0.13}, "net_spin_μB": 1, "structure": "One Se lies 2.23 Å beyond the sheet's outer plane of atoms, in line with a site of Se along the normal, with 1 Se at 2.24 Å."}]}], "lowest_neutral_shapes_of_the_search": [{"method": "r²SCAN+rVV10, roughly, in the small cell", "above_the_lowest_eV": 0.0, "net_spin_μB": 0, "structure": "One Se lies 1.13 Å beyond the sheet's outer plane of atoms, bridging two atoms, with 1 Se at 2.28 Å and 1 Pt at 2.45 Å. Of the host's atoms, these have drawn apart: Pt–Se from 2.51 to 3.55 Å."}, {"method": "r²SCAN+rVV10, roughly, in the small cell", "above_the_lowest_eV": 0.08, "net_spin_μB": 0, "structure": "One Se lies 2.17 Å beyond the sheet's outer plane of atoms, in line with a site of Se along the normal, with 1 Se at 2.22 Å."}, {"method": "r²SCAN+rVV10, roughly, in the small cell", "above_the_lowest_eV": 1.8, "net_spin_μB": 0, "structure": "One Se lies 1.56 Å beyond the sheet's outer plane of atoms, bridging two atoms, with 2 Se at 2.38 and 2.40 Å. Of the host's atoms, these have drawn apart: Pt–Se from 2.51 to 3.52 Å and Pt–Se from 2.51 to 3.58 Å. The sheet bends by 0.2 Å across the cell."}], "run_times": ["r²SCAN+rVV10 single point in our DFT code (36 atoms): 16 s on 4 vCPUs (AMD EPYC).", "r²SCAN+rVV10 rough relaxations of the search, up to eight in turn, in our DFT code, 18 runs (37 atoms): 68 to 1,694 s each on 4 vCPUs (AMD EPYC, Intel Xeon).", "relaxations with a learned potential, and not DFT (37 atoms): 10 s on one shared H100.", "relaxations with the learned potential PET-MAD, and not DFT (37 atoms): 62 s on 16 vCPUs (AMD EPYC).", "r²SCAN+rVV10 single point in our DFT code, 6 runs (75 to 76 atoms): 33 to 140 s each on 16 vCPUs (AMD EPYC, Intel Xeon).", "r²SCAN+rVV10 relaxation in our DFT code, 12 runs (76 atoms): 59 to 411 s each on 16 vCPUs (AMD EPYC, Intel Xeon).", "HSE06 single point in our DFT code (75 atoms): 15 s on one H200.", "HSE06 relaxation in our DFT code, 7 runs (76 atoms): 10 to 20 s each on one H200.", "HSE06 relaxation in our DFT code, 3 runs (76 atoms): 12 to 23 s each on one H100.", "HSE06 relaxation in our DFT code, 4 runs (76 atoms): 166 to 492 s each on 16 vCPUs (AMD EPYC, Intel Xeon).", "HSE06 search for a lower electronic state in our DFT code, 2 runs (76 atoms): 25 to 32 s each on one H200.", "r²SCAN+rVV10 search for a lower electronic state in our DFT code, 5 runs (76 atoms): 163 to 389 s each on 16 vCPUs (AMD EPYC, Intel Xeon).", "screened hybrid single point in our DFT code (75 atoms): 23 s on one H200.", "screened hybrid single point with a search for a lower electronic state in our DFT code, 2 runs (76 atoms): 35 to 87 s each on one H200.", "rev-vdW-DF2 single point in our DFT code (75 atoms): 21 s on 16 vCPUs (AMD EPYC).", "rev-vdW-DF2 relaxation with a search for a lower electronic state in our DFT code, 4 runs (76 atoms): 65 to 159 s each on 16 vCPUs (AMD EPYC, Intel Xeon).", "r²SCAN+rVV10 spin–orbit single point in our DFT code (75 atoms): 12 s on one H100.", "r²SCAN+rVV10 spin–orbit single point with a search for a lower electronic state in our DFT code, 3 runs (76 atoms): 16 to 27 s each on one H200.", "HSE06 search for a lower electronic state in our DFT code, 2 runs (76 atoms): 514 to 1,172 s each on 32 vCPUs (AMD EPYC, Intel Xeon).", "screened hybrid single point with a search for a lower electronic state in our DFT code, 2 runs (76 atoms): 1,918 to 4,127 s each on 32 vCPUs (Intel Xeon).", "r²SCAN+rVV10 spin–orbit single point with a search for a lower electronic state in our DFT code (76 atoms): 216 s on 32 vCPUs (AMD EPYC)."]}